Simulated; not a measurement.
{"formula": "FeH2P3O10", "space_group": "P2_1/c", "property": "electric field gradients and quadrupole couplings", "method": {"name": "r²SCAN+U (U = 2.5 eV on Fe)", "program": "dft", "known_error": "In our tests on 74 crystals, none a known magnet or with a U, 83 quadrupole couplings lay typically 10% from the measured ones, but small ones can be far off, and in four salts with nearly degenerate d orbitals Fe's Mössbauer splittings were mostly 1.6 to 3 times too large."}, "notes": ["The gradients are for atoms at rest. Vzz is the tensor's principal value of largest size. A coupling is the size of eQVzz/h, for the isotope's tabulated quadrupole moment Q (Stone, IAEA, INDC(NDS)-0833, 2021). A site's number counts its element's sites in the structure's order.", "The gradients are those of the magnetic state, whose order, uneven filling of the orbitals or slight distortion can give a site a gradient or an asymmetry that the structure's symmetry forbids. Where it makes a site's atoms differ, the largest is given. An NQR line leaves out the hyperfine field of that order, which would split it.", "Our tests had no ²H. Where water or a CH₃, NH₃ or NH₄ group turns, a measured coupling is an average, and can be far smaller.", "The remaining notes are on the crystal's structure and ground state.", "In our tests on oxides, the gap in r²SCAN with a U missed measured ones by 0.5 eV on average, and was about as often too wide as too narrow.", "r²SCAN+U can choose the wrong magnetic order, or give one to a crystal that really has none."], "values": {"sites": {"Fe": {"Vzz_1e21_V_per_m2": -2.36, "asymmetry": 0.72}, "H1": {"Vzz_1e21_V_per_m2": 3.22, "asymmetry": 0.08, "isotope": "2H", "quadrupole_coupling_size_MHz": 0.223, "highest_NQR_line_MHz": 0.172}, "H2": {"Vzz_1e21_V_per_m2": 3.53, "asymmetry": 0.1, "isotope": "2H", "quadrupole_coupling_size_MHz": 0.244, "highest_NQR_line_MHz": 0.189}, "P1": {"Vzz_1e21_V_per_m2": -5.53, "asymmetry": 0.56}, "P2": {"Vzz_1e21_V_per_m2": 5.82, "asymmetry": 0.68}, "P3": {"Vzz_1e21_V_per_m2": 6.02, "asymmetry": 0.57}, "O1": {"Vzz_1e21_V_per_m2": 9.34, "asymmetry": 0.15, "Vzz_axis": "towards a neighbouring P", "isotope": "17O", "quadrupole_coupling_size_MHz": 5.78, "highest_NQR_line_MHz": 1.73}, "O2": {"Vzz_1e21_V_per_m2": 9.23, "asymmetry": 0.41, "Vzz_axis": "towards a neighbouring P", "isotope": "17O", "quadrupole_coupling_size_MHz": 5.71, "highest_NQR_line_MHz": 1.66}, "O3": {"Vzz_1e21_V_per_m2": 9.12, "asymmetry": 0.53, "Vzz_axis": "towards a neighbouring P", "isotope": "17O", "quadrupole_coupling_size_MHz": 5.64, "highest_NQR_line_MHz": 1.61}, "O4": {"Vzz_1e21_V_per_m2": 12.9, "asymmetry": 0.78, "Vzz_axis": "at 30° to the line to its nearest atom, an H", "isotope": "17O", "quadrupole_coupling_size_MHz": 8.0, "highest_NQR_line_MHz": 2.19}, "O5": {"Vzz_1e21_V_per_m2": 13.8, "asymmetry": 0.37, "Vzz_axis": "at 22° to its shortest bond (to P)", "isotope": "17O", "quadrupole_coupling_size_MHz": 8.57, "highest_NQR_line_MHz": 2.51}, "O6": {"Vzz_1e21_V_per_m2": 13.7, "asymmetry": 0.32, "Vzz_axis": "at 21° to its shortest bond (to P)", "isotope": "17O", "quadrupole_coupling_size_MHz": 8.45, "highest_NQR_line_MHz": 2.49}, "O7": {"Vzz_1e21_V_per_m2": 9.41, "asymmetry": 0.2, "Vzz_axis": "towards a neighbouring P", "isotope": "17O", "quadrupole_coupling_size_MHz": 5.83, "highest_NQR_line_MHz": 1.73}, "O8": {"Vzz_1e21_V_per_m2": 13.1, "asymmetry": 0.72, "Vzz_axis": "at 30° to the line to its nearest atom, an H", "isotope": "17O", "quadrupole_coupling_size_MHz": 8.14, "highest_NQR_line_MHz": 2.25}, "O9": {"Vzz_1e21_V_per_m2": 9.41, "asymmetry": 0.29, "Vzz_axis": "towards a neighbouring P", "isotope": "17O", "quadrupole_coupling_size_MHz": 5.82, "highest_NQR_line_MHz": 1.72}, "O10": {"Vzz_1e21_V_per_m2": 9.76, "asymmetry": 0.19, "Vzz_axis": "towards a neighbouring P", "isotope": "17O", "quadrupole_coupling_size_MHz": 6.04, "highest_NQR_line_MHz": 1.8}}}, "structure": {"cell": {"a": 7.408, "b": 8.845, "c": 12.386, "beta": 112.93}, "sites": [["Fe", "4e", 0.2516, 0.0687, 0.2065], ["H", "4e", 0.2211, 0.1426, 0.4419], ["H", "4e", 0.2426, 0.6779, 0.8876], ["P", "4e", 0.1441, 0.108, 0.7917], ["P", "4e", 0.2084, 0.62, 0.4765], ["P", "4e", 0.352, 0.1077, 0.6325], ["O", "4e", 0.0098, 0.1424, 0.0755], ["O", "4e", 0.0716, 0.5742, 0.7528], ["O", "4e", 0.2002, 0.2282, 0.3149], ["O", "4e", 0.2044, 0.0831, 0.5048], ["O", "4e", 0.2281, 0.0392, 0.7032], ["O", "4e", 0.2594, 0.0201, 0.9093], ["O", "4e", 0.3018, 0.5827, 0.6043], ["O", "4e", 0.3184, 0.7417, 0.9547], ["O", "4e", 0.3973, 0.2288, 0.1654], ["O", "4e", 0.4711, 0.5087, 0.8409]], "relaxed_in": "r²SCAN+U (U = 2.5 eV on Fe)", "starting_structure": "a calculated one from the Materials Project"}, "ground_state": {"method": "r²SCAN+U", "program": "dft", "energy_above_hull_meV_per_atom": 0, "magnetic_order": "antiferromagnetic"}, "notes_on_the_results": {"notes": ["By Löwdin's projections, O5's p orbital along the axis of Vzz holds 1.48 electrons, and the two across it 1.81 each on average; O6's p orbital along the axis of Vzz holds 1.48 electrons, and the two across it 1.81 each on average; O8's p orbital along the axis of Vzz holds 1.44 electrons, and the two across it 1.80 each on average. These counts move charge from anions to cations, so they compare only between sites with like neighbours, and to about 0.03 electron. In our tests such counts followed large changes of a gradient, but not always those of about 10%."]}, "run_times": {"this_property": ["r²SCAN+U single point with electric field gradients (64 atoms, 60 k-points, spin-polarised): 2.8 min on 16 vCPUs (AMD EPYC).", "r²SCAN+U single point (64 atoms, 60 k-points, spin-polarised): 3.6 min on 16 vCPUs (AMD EPYC).", "Together these used 1.7 vCPU-hours."]}}